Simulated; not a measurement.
{"formula": "YMg3Au4", "space_group": "P4/mmm", "property": "optical response and colour of a metal", "method": {"name": "r²SCAN", "program": "dft", "known_error": "In our tests on 21 metals, its reflectance near 633 nm missed the measured one by 4 percentage points in the median, but by 19 to 28 in copper, TiN and AuAl₂, and in an earlier test by 38 in VN."}, "notes": ["The spectrum is that of independent particles, without local fields or spin–orbit coupling. The free electrons' damping isn't calculated, but taken as 0.1 eV. The transitions between bands are smeared by 0.1 eV, and their lifetimes, which would smooth peaks and dips, are left out.", "A reflectance is a flat surface's at normal incidence, and the colour is that of its mirror reflection in daylight. They and ε are means over polarisations. The film is free-standing and has that mean ε, and the sunlight is AM1.5G. The sphere is far smaller than the wavelength, and a value for a range is a mean over photon energy.", "r²SCAN puts the filled d bands of Au too high, so any transitions from them begin too low, in a true metal by some tenths of an eV.", "The lowest plasmon is taken as the first energy at which ε₁ rises through zero with an ε₂ under 2, or under 5 if that zero is sharp. The strongest peak of energy loss can lie far higher. Over 8 eV ε₁ often grazes zero, so the plasmon can be many eV wide, and another zero could have counted. Its energy hasn't been tested against measurement."], "values": {"unscreened_plasma_energy_of_free_electrons_eV": 6.95, "least_unscreened_plasma_energy_over_polarisations_eV": 6.78, "polarisation_of_plasmon_and_onset": "none, as they are those of the mean ε", "lowest_plasmon_eV": 10.57, "interband_onset_eV": null, "reflectance_percent": {"450 nm": 70, "550 nm": 78, "633 nm": 82, "650 nm": 83}, "permittivity_at_633_nm": {"ε1": -18, "ε2": 9.2}, "interband_ε2": {"0.5 eV": 95, "0.75 eV": 40, "1 eV": 27, "1.25 eV": 21, "1.5 eV": 20, "2 eV": 8.3, "3 eV": 4.6, "5 eV": 5.5}, "plasmonic_quality_−ε1/ε2_at_633_nm": 1.9, "colour_CIELAB": {"L*": 91, "a*": -1, "b*": 7, "C*": 7}, "sunlight_absorbed_by_an_opaque_piece_percent": 20, "daylight_through_a_10_nm_film_percent": 36, "width_of_hyperbolic_range_eV": 0.0, "absorption_of_a_small_sphere_in_water_um2_per_um3": {"400 to 700 nm": 26, "700 to 1350 nm": 2.4}, "mean_interband_ε2_from_800_to_2500_nm": 34}, "structure": {"cell": {"a": 4.731, "c": 6.835}, "sites": [["Y", "1a", 0, 0, 0], ["Mg", "1b", 0, 0, 0.5], ["Mg", "1c", 0.5, 0.5, 0], ["Mg", "1d", 0.5, 0.5, 0.5], ["Au", "4i", 0, 0.5, 0.2682]], "relaxed_in": "r²SCAN", "starting_structure": "a calculated one from the Alexandria database"}, "ground_state": {"method": "r²SCAN", "program": "dft", "energy_above_hull_meV_per_atom": 35, "magnetic_order": "none"}, "notes_on_the_results": {"notes": ["The free electrons' plasma energy is 6.95 eV (6.8 across c and 7.3 along c). The mean ε₁ first rises through zero at 4.56 eV, but with an ε₂ of 4.2 that is too damped to count as a plasmon. With such a loss a zero counts only if its width is under a fifth of its energy, and this one's width is 2.84 eV. The lowest zero that is sharp, or has little loss, is the plasmon at 10.57 eV.", "Up to 8 eV, the mean ε₂ of the transitions between bands has a local peak of 5.7 at 5.1 eV. It is already over 1 at 0.3 eV, the lowest energy that is looked at, so no onset is given. A clear window, in which it stays under 1 just above the plasmon, is looked for only where the plasmon lies under 5 eV.", "At 633 nm, by axis, ε is −17 + 11i across c and −20 + 4.9i along c. Depending on the polarisation, it reflects 78% across c and 90% along c, a contrast of 13 points by the unrounded values.", "Between 0.5 and 5 eV, a small sphere of it in water absorbs with its most prominent peak at 3.57 eV, where its cross-section for each volume is 89 μm² per μm³ and ε is −2.5 + 3.2i for the polarisation that absorbs most. The sphere's plasmon needs ε₁ near −3.5 and a small ε₂.", "From 4.20 eV to 4.64 eV, ε₁ is negative for one polarisation and positive for another. But to count as hyperbolic it has to be larger in size than ε₂ in both, and no such range is 0.05 eV wide. Within that stretch it comes nearest at 4.51 eV, where ε is −0.48 + 3.9i across c and 0.55 + 4.5i along c."]}, "run_times": {"this_property": ["r²SCAN single point with independent-particle optics (8 atoms, 392 k-points, 196-point k-mesh for the optics, 112 bands, k·p interpolation between the k-points): 62 s on 4 vCPUs (AMD EPYC)."]}}